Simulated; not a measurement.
{"formula": "PuO(OH)", "space_group": "P2_1/m", "property": "refractive index and optical absorption", "method": {"name": "r²SCAN by independent particles, moved to HSE06's gap, without excitons, local fields, phonons or spin–orbit coupling", "program": "dft", "known_error": "We have no test on magnets, and in our tests on 54 other crystals with direct gaps over 1.2 eV, it missed the refractive index measured below the gap by 3% on average."}, "notes": ["Spin–orbit coupling, which is left out, splits a partly filled f shell, and may change the gap and this spectrum markedly.", "The onsets share the error of HSE06's gap. We have no test on such magnets, and in our tests on four magnetic dioxides of actinides HSE06 missed the measured gap by 0.3 eV on average.", "Coordinates of k are in the reciprocal axes of the conventional cell.", "The remaining notes are on the crystal's structure and ground state.", "A partly filled 5f shell has several states in r²SCAN, and a calculation can end in one that is up to 0.1 eV per atom above the lowest, with another gap and another ranking of the magnetic orders.", "r²SCAN puts the filled 5f levels of plutonium too high and the empty ones too low, so the real gap may be much wider than r²SCAN's, as it was by 1.5 to 2 eV in our tests of three dioxides.", "With spin–orbit coupling a gap in r²SCAN is usually too narrow, so it needn't be nearer the real one than the gap without.", "r²SCAN can choose the wrong magnetic order, or give one to a crystal that really has none."], "caution": "Some of these results are doubtful; see the notes after them.", "structure": {"cell": {"a": 4.361, "b": 3.81, "c": 6.254, "beta": 106.55}, "sites": [["Pu", "2e", 0.1788, 0.25, 0.3064], ["O", "2e", 0.7379, 0.25, 0.4601], ["O", "2e", 0.7457, 0.25, 0.9381], ["H", "2e", 0.5213, 0.25, 0.9296]], "relaxed_in": "r²SCAN", "starting_structure": "a calculated one from the Open Quantum Materials Database"}, "values": {"refractive_index_at_long_wavelengths": 2.02, "electronic_permittivity": 4.09, "refractive_index_at_589_nm": 2.09, "refractive_index_at_589_nm_by_polarisation": {"nearly perpendicular to the ab plane": 2.02, "at 8° from a": 2.09, "along b": 2.16}, "birefringence_at_long_wavelengths": 0.101, "birefringence_at_589_nm": 0.136, "abbe_number": 15, "onset_of_direct_absorption_at_1_per_μm_eV": 2.92, "onset_above_band_gap_eV": 0.17, "onset_of_direct_absorption_at_10_per_μm_eV": 3.49, "direct_absorption_at_589_nm_per_μm": 0, "efficiency_of_an_ideal_solar_cell_0.5_μm_thick_by_direct_absorption_percent": 5.0}, "ground_state": {"method": "r²SCAN", "program": "dft", "energy_above_hull_meV_per_atom": 123, "magnetic_order": "antiferromagnetic"}, "notes_on_the_results": {"notes": ["Every transition is moved up by 2.11 eV, which makes the least direct gap 2.91 eV, as in HSE06. The band gap in HSE06 is 2.75 eV, and without phonons nothing is absorbed between the two.", "The transition across r²SCAN's least direct gap, at the zone-boundary point k = (0.5, 0.5, −0.5), is forbidden or nearly so: its Kane energy 2|p|²/m is under 0.01 eV. No transition at that point up to 3.0 eV higher has a mean Kane energy of 1 eV.", "The polarisations' onsets lie close together: their spread, from where one reaches 1 per μm to where all do, is 0.06 eV.", "Up to 10 eV, the mean ε₂, smoothed by 0.1 eV, has peaks of 2.0 at 3.6 eV, 2.4 at 5.3 eV, 2.0 at 6.8 eV and 3.2 at 8.9 eV.", "Sunlight (AM1.5G) offers 3.5 mA/cm² above the band gap of 2.75 eV, of which a film 500 nm thick on a mirror, with no reflection at its front, absorbs 2.2 by direct transitions. With only the radiative loss of a perfect absorber with that gap, a film's efficiency would be 5.0%. That is as uncertain as the absorption near the edge.", "The shift exceeds the gap that it corrects, so the strength of the absorption near the edge is uncertain. Where that absorption is strong, the index is uncertain too, even at long wavelengths. In a magnet one shift for all transitions is crude, and those within an ion's own shell, which colour many such crystals, are missing. With Pu, spin–orbit coupling could lower the edge by anything from almost nothing to about 1.2 eV, and no value from this spectrum is corrected for that. If p, d or f levels of Pu form a band edge, spin–orbit coupling mixes them, which can brighten a weak or forbidden transition, though not one that parity forbids. r²SCAN misplaces the f levels of Pu, so the transitions from or to them are unreliable.", "The remaining notes are on the crystal's structure and ground state.", "The ground state's moments on plutonium are the spins alone, without the orbital moments that spin–orbit coupling brings. The real moments on plutonium, and their order, may be quite different, or they may vanish.", "Against the structure on which the magnetic orders were first compared, the lowest one's relaxation strains the crystal by up to 2.3% and shifts atoms by up to 0.09 Å."]}, "run_times": {"this_property": ["HSE06 single point with band energies, 2 runs (8 atoms, 80 k-points, bands at 5 k-points, spin-polarised): 77 s to 3.0 min each on 16 vCPUs.", "PBEsol+U single point, 2 runs (8 atoms, 24 k-points, spin-polarised): 10 to 16 s each on 4 vCPUs (Intel Xeon).", "PBEsol+U search for the lowest filling of the orbitals (8 atoms, 24 k-points, spin-polarised, light settings): 64 s on 4 vCPUs (Intel Xeon).", "r²SCAN single point with independent-particle optics (8 atoms, 378 k-points, 47 empty bands, k·p interpolation between the k-points, spin-polarised): 15 min on 4 vCPUs (Intel Xeon).", "r²SCAN single point with independent-particle optics (8 atoms, 378 k-points, 1 k-point for the optics, 35 empty bands, spin-polarised): 99 s on 16 vCPUs (Intel Xeon).", "Together these used 2.7 vCPU-hours."]}}